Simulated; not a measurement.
{"formula": "Tl2Al2Sb2O7", "space_group": "P-3m1", "property": "band gap", "method": {"name": "HSE06, without phonons or spin–orbit coupling, but for the values that name the coupling", "program": "dft", "known_error": "In our tests on crystals other than halides to which it gave 4 to 6 eV, HSE06 missed 14 measured band gaps by 0.4 eV on average, nearly always too narrow, and 28 edges of absorption by as much, either way."}, "notes": ["HSE06's band edges were sought on its k-mesh, at points where the ground state's bands lie at or near their edges, and where its own levels pointed to a narrower gap. So a place that symmetry doesn't fix is usually taken from those bands, and is only rough.", "The change that spin–orbit coupling makes to the gap is from HSE06 made self-consistent with it.", "Coordinates of k are in the reciprocal axes of the conventional cell."], "structure": {"cell": {"a": 5.686, "c": 8.345}, "sites": [["Tl", "2d", "1/3", "2/3", 0.4082], ["Al", "2c", 0, 0, 0.205], ["Sb", "2d", "1/3", "2/3", 0.8481], ["O", "1a", 0, 0, 0], ["O", "6i", 0.168, 0.832, 0.7193]], "relaxed_in": "r²SCAN", "starting_structure": "a calculated one, made by putting other elements into a structure from the Materials Project or the Crystallography Open Database and relaxing it with the learned potential PET-OMat"}, "values": {"band_gap_eV": 4.07, "gap_type": "indirect", "valence_top_at": "near k = (0.22, 0.22, 0.5)", "conduction_bottom_at": "K", "least_direct_gap_eV": 4.12, "least_direct_gap_at": "K", "band_gap_with_spin_orbit_eV": 4.0, "least_direct_gap_with_spin_orbit_eV": 4.05}, "ground_state": {"method": "r²SCAN", "program": "dft", "energy_above_hull_meV_per_atom": 12, "band_gap_eV": 3.42, "band_gap_with_spin_orbit_eV": 3.35, "magnetic_order": "none"}, "run_times": {"this_property": ["HSE06 single point with band energies, 2 runs (13 atoms): 6 s (18 k-points, bands at 1 k-point) and 36 s (36 k-points, bands at 4 k-points) on 16 vCPUs.", "HSE06+SOC single point with band energies (13 atoms, 18 k-points, bands at 1 k-point): 27 s on 16 vCPUs (AMD EPYC).", "Together these used 18 vCPU-minutes."]}}